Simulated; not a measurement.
{"formula": "RbLi2BiI6", "space_group": "R-3", "property": "orbital make-up of the electronic states", "method": {"name": "r²SCAN+rVV10, with Löwdin's projections of the states", "program": "our DFT code", "known_error": "In our tests on 61 crystals, our DFT code and VASP agreed within 0.05 eV on a centre and 1 point on a share nine times in ten, but another choice of orbitals often changes a share by 10 to 60% of itself, and typically moves a centre by 0.1 eV, or by 0.3 for an early metal's d and 0.7 for a metal's p."}, "notes": ["Our DFT code projects the states on free atoms' orbitals, made orthogonal by Löwdin's method, and our own script averages over energy, so counts and shares are approximate.", "A shell's centre is the mean energy of the middle 80% of its filled states, over all its element's atoms, and its marks are the means around their 10% and 90% points. Its count includes its share of the bonds, so a formally empty shell has one too.", "Energies are from the valence-band top, and states are counted down to −17 eV. A shell may have gaps between its marks, so its centre is a mean and needn't be a level. Weight in a distant band can pull a mark far out, and the centre too.", "The shares of the highest filled and the lowest empty state are means over any states that are degenerate with them. Those within 0.3 eV can differ, since a flatter band nearby can outweigh that state.", "The rest of the states lies in shells that aren't named, such as most elements' outer s, or in no orbital, as between the atoms. Most metals' empty p shells aren't projected on, so their neighbours' counts and shares take in part of that weight.", "These states are calculated without spin–orbit coupling, which would split Bi 6p, I 5p and Rb 4p.", "The remaining notes are on the crystal's structure and ground state.", "Without spin–orbit coupling, the gap in r²SCAN+rVV10 of a compound of Pb, Bi or Po can be far wider than the real one, as it is in PbTe and Bi₂Te₃.", "With spin–orbit coupling a gap in r²SCAN+rVV10 is usually too narrow, so it needn't be nearer the real one than the gap without."], "values": {"filled_shells": {"Rb 4p": {"electrons_per_atom": 6.0, "centre_eV": -10.01, "lower_mark_eV": -10.1, "upper_mark_eV": -9.9}, "Bi 6s": {"electrons_per_atom": 2.0, "centre_eV": -9.88, "lower_mark_eV": -12.4, "upper_mark_eV": -3.8}, "Bi 6p": {"electrons_per_atom": 2.3, "centre_eV": null, "lower_mark_eV": null, "upper_mark_eV": -2.1}, "I 5p": {"electrons_per_atom": 5.5, "centre_eV": -1.14, "lower_mark_eV": -2.7, "upper_mark_eV": -0.3}}, "shares_within_0.3_eV_of_the_valence_band_top_percent": {"I 5p": 95, "Bi 6s": 4, "the rest": 1}, "shares_within_0.3_eV_of_the_conduction_band_bottom_percent": {"Bi 6p": 56, "I 5p": 32, "the rest": 12}, "shares_of_the_highest_filled_state_percent": {"I 5p": 92, "Bi 6s": 7, "the rest": 1}, "shares_of_the_lowest_empty_state_percent": {"Bi 6p": 56, "I 5p": 27, "the rest": 17}}, "structure": {"cell": {"a": 7.497, "c": 25.931}, "sites": [["Rb", "3a", 0, 0, 0], ["Li", "6c", 0, 0, 0.1671], ["Bi", "3b", 0, 0, 0.5], ["I", "18f", 0.0077, 0.3439, 0.4336]], "relaxed_in": "r²SCAN+rVV10", "starting_structure": "a calculated one from the Alexandria database"}, "ground_state": {"method": "r²SCAN+rVV10", "program": "our DFT code", "energy_above_hull_meV_per_atom": 29, "magnetic_order": "none"}, "notes_on_the_results": {"notes": ["Part of Bi 6p lies far down, among the s bands, which pull its lower mark down to −9.7 eV, and can pull its centre too, which comes out at −3.35 eV, so neither is given as a value.", "The highest energy at which Rb 4p holds most of the states is −9.92 eV, and the next band begins 0.45 eV above that."]}, "run_times": {"this_property": ["Our DFT code, r²SCAN+rVV10 single point with density of states (10 atoms, 4×4×4 k-mesh, 9×9×9 k-mesh for the density of states): 93 s on 16 vCPUs (Intel Xeon)."]}}